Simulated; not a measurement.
{"molecule": "MoHCl3", "what": "How trichlorohydridomolybdenum ionises, takes up an electron and breaks into ions, in the gas", "formula": "HCl3Mo", "about": "Each species is calculated as one molecule in vacuum, in its lowest form found. Molecules are chosen to fill series, and some have never been made.", "series": ["The ions of MHCl3, in the gas", "The ions of MoCl3X, in the gas", "The ions of MoHₙCl3, in the gas", "The ions of MoH₄₋ₙClₙ, in the gas", "The ions of MoHClₙ, in the gas", "Ions by the loss of H from MHCl3, in the gas", "Ions by the loss of X from MoCl3X, in the gas", "Ions by the loss of H from MoH₄₋ₙClₙ, in the gas", "Ions by the loss of H from MoHClₙ, in the gas", "Ions by the loss of Cl from MHCl3, in the gas", "Ions by the loss of Cl from MoCl3X, in the gas", "Ions by the loss of Cl from MoHₙCl3, in the gas", "Ions by the loss of Cl from MoH₄₋ₙClₙ, in the gas", "Ions by the loss of Cl from MoHClₙ, in the gas"], "method": {"program": "PySCF 2.15.1, with density fitting. Our own code converges most of its orbitals, by direct minimisation, moves the atoms, and does some of its sums in a faster order.", "structures": "Relaxed in ωB97X-D3(BJ) and def2-TZVP (def2-SVP on C and H past 12 atoms), with core potentials beyond Kr, and with diffuse s and p functions for an anion. Differences of its forces gave the harmonic vibrations. Hirshfeld's charges and spins rest on spherical, spin-restricted Hartree–Fock atoms in their ground configurations, with fractional fillings.", "search": "A neutral's shapes, conformers and spins were searched with the learned potential OrbMol-v2, and then with DFT. Each ion was relaxed in its likely spins, first in def2-SVP, from the neutral's structure, from forms that the potential proposed and, with up to 8 atoms, from stretched and bent ones. It's the lowest form that any start reached, even if its bonds changed. Other isomers weren't searched for, and may lie lower.", "energies": "Differences of single points on those structures, with all electrons and scalar relativity (X2C), in x2c-TZVPPall with diffuse s, p and d functions (on H, x2c-TZVPall with a diffuse s). Each electronic state is the lowest found in ωB97X-D3(BJ), and the other methods start from it. Open shells are unrestricted, and so is a singlet where that was found to lower it. The main method is ωB97M-V, whose VV10 term is added after convergence, and B2GP-PLYP is a double hybrid. Each species has the spin that is lowest in ωB97M-V, unless all three other functionals put another lower. PBE0, and r²SCAN more so, tend to spread a hole or an extra electron too widely, which makes such ions too stable. An anion counts only if it holds its electron, in ωB97M-V and at its own structure, since the energy of one that doesn't depends on the basis.", "CCSD(T)": "On BHandHLYP's determinant of the same state, in x2c-QZVPPall with diffuse s to f functions (on H, x2c-TZVPPall with diffuse s and p). The empty orbitals are cut to the natural ones with fillings over about 10⁻⁴, and MP2 adds the rest. The valence is correlated, with the outer core of groups 1 to 12 and the filled d shell of groups 13 and 14. It isn't extrapolated to a complete basis.", "shared_terms": "Every method's value includes the same spin–orbit shift, from two-component X2C with Boettger's screening, in a split-valence basis, with 30% exact and 70% non-collinear Slater exchange, whose spin part is scaled where a transition metal's spin would otherwise change. In tests that scaling itself lowered a state by up to 0.14 eV (2% of an ionisation energy), and which states had it isn't recorded. The shift can also miss much of a degenerate level's lowering, which matters most in small radicals of heavy metals. Adiabatic values and thresholds are for 0 K, with the same unscaled zero-point energies. Vertical ones have none. An affinity is positive where the anion lies below the neutral.", "neutrals_whose_search_was_refined_in_PBE0-D3(BJ)_in_dft": ["MoHCl3", "MoCl3"]}, "checks_against_measurements": ["On 24 measured vertical ionisation energies of transition metals' compounds (d⁰ and d¹⁰ halides and oxides, metallocenes and two carbonyls), ωB97M-V is off by a mean of 0.22 eV (2.3%), which passes the limit of 5% that was set beforehand, as do its trends. It had no case like this one, so this counts as unchecked.", "On 23 measured adiabatic ionisation energies of transition metals' compounds (small oxides, carbonyls, Cp compounds and three monofluorides), ωB97M-V is off by a mean of 0.22 eV (2.9%), which passes the limit of 5% that was set beforehand, as do its trends. It had no case like this one, so this counts as unchecked.", "On 36 measured adiabatic electron affinities of transition metals' compounds (mostly oxides and carbonyls, with only two halides), ωB97M-V is off by a mean of 0.20 eV (9.8%), which passes the limit of 12% that was set beforehand, as do its trends. It had no case like this one, so this counts as unchecked.", "On 14 measured vertical detachment energies (two thirds of them of metal halides' closed-shell anions), ωB97M-V is off by a mean of 0.13 eV (2.7%), but that is too few to judge. It gave no value for 1 more. Its mean signed error is -2.0%, and its largest is 0.22 eV. Its differences between related molecules are 17% off, and 5 of the 5 that are clearly not zero have the right sign. The other methods' mean errors are PBE0-D3(BJ) 11.1% on 14, r²SCAN-D4 15.0% on 14, B2GP-PLYP-D3(BJ) 5.4% on 14, CCSD(T) 1.2% on 14.", "On 16 measured thresholds of dissociative ionisation (of halomethanes, three hydrides and three carbonyls), ωB97M-V is off by a mean of 0.25 eV (2.1%), which passes the limit of 3% that was set beforehand, as do its trends. It had no case like this one, so this counts as unchecked.", "Vertical affinities and the other thresholds have no check of their own."], "check_of_the_search": "120 of these molecules, of up to 25 atoms, were drawn at random and calculated again from other starts, with twice the search. Of 63 main-group ones, 59 kept their ionisation energies and adiabatic affinity within 0.05 eV (about 0.5% of an ionisation energy), and in 1 a value changed by over 0.2 eV or only one search found the ion. Of 57 with a transition metal, 54 kept their ionisation energies and adiabatic affinity within 0.05 eV (about 0.5% of an ionisation energy), and in none a value changed by over 0.2 eV or only one search found the ion.", "check_in_a_second_code": "Psi4 1.11 repeated ωB97M-V's single points for 56 small molecules drawn at random, from its own first guess and with no search for the electronic state. Of 99 adiabatic ionisation energies and affinities, 88 agree within 0.02 eV (about 0.2% of an ionisation energy, or 1% of an affinity), and 9 differ by over 0.1 eV. In 8 of those Psi4's total energies are the higher, as they would be if it stopped in a higher state. The median difference is 0.3 meV. ", "ionisation": {"vertical_ionisation_energy": {"eV": {"ωB97M-V": 9.21, "PBE0-D3(BJ)": 9.09, "r²SCAN-D4": 8.86, "B2GP-PLYP-D3(BJ)": 8.89, "CCSD(T)": 9.01}, "agreement": "They agree on its sign, and span 0.35 eV (4% of ωB97M-V's).", "of_which_eV": {"spin–orbit": -0.03}}, "adiabatic_ionisation_energy": {"eV": {"ωB97M-V": 9.02, "PBE0-D3(BJ)": 8.91, "r²SCAN-D4": 8.75, "B2GP-PLYP-D3(BJ)": 8.75, "CCSD(T)": 8.88}, "agreement": "They agree on its sign, and span 0.27 eV (3% of ωB97M-V's).", "of_which_eV": {"zero-point": 0.02, "spin–orbit": -0.01}}, "the_ion's_relaxation_from_the_neutral's_structure_in_ωB97M-V_eV": -0.23, "the_orbital_that_is_emptied_in_ωB97M-V": {"percent_on": {"Mo 4d": 70, "Cl 3p": 27}, "rms_radius_Å": 1.6, "without_that_electron_it_is_a": "doublet"}}, "attachment": {"vertical_electron_affinity": {"eV": {"ωB97M-V": 1.81, "PBE0-D3(BJ)": 1.73, "r²SCAN-D4": 1.58, "B2GP-PLYP-D3(BJ)": 1.66, "CCSD(T)": 1.74}, "agreement": "They agree on its sign, and span 0.23 eV (13% of ωB97M-V's).", "of_which_eV": {"spin–orbit": 0.02}}, "adiabatic_electron_affinity": {"eV": {"ωB97M-V": 2.57, "PBE0-D3(BJ)": 2.41, "r²SCAN-D4": 2.28, "B2GP-PLYP-D3(BJ)": 2.37, "CCSD(T)": 2.49}, "agreement": "They agree on its sign, and span 0.29 eV (11% of ωB97M-V's).", "of_which_eV": {"zero-point": 0.04, "spin–orbit": 0.0}}, "anion's_vertical_detachment_energy": {"eV": {"ωB97M-V": 3.2, "PBE0-D3(BJ)": 3.06, "r²SCAN-D4": 2.87, "B2GP-PLYP-D3(BJ)": 3.01, "CCSD(T)": 3.09}, "agreement": "They agree on its sign, and span 0.33 eV (10% of ωB97M-V's).", "of_which_eV": {"spin–orbit": 0.0}}, "the_ion's_relaxation_from_the_neutral's_structure_in_ωB97M-V_eV": -0.74, "the_extra_electron's_orbital_in_the_relaxed_anion_in_ωB97M-V": {"percent_on": {"Mo 4d": 67, "Cl 3p": 28}, "rms_radius_Å": 1.7, "without_that_electron_it_is_a": "triplet"}}, "breaking": {"a_threshold_is": "The least energy that an electron has to bring, for two parts at rest in their lowest forms. An ion can appear later than that, since no barrier or rate of breaking is calculated, and attachment happens only at the molecule's resonances, which aren't calculated either. A negative threshold means that the step gives out energy. To break a bond into neutrals or an ion pair, an electron usually has to excite the molecule first, which can take several eV more than the energy given. Only the breaks that are listed were calculated, and another, such as one within a ligand or the loss of H2 or HX, may need less.", "breaks": [{"parts": [{"species": "MoCl3", "name": "molybdenum trichloride", "spins": {"MoCl3": "quartet", "MoCl3⁺": "triplet", "MoCl3⁻": "quintet"}, "in_ωB97M-V_eV": {"adiabatic ionisation energy": 9.11, "adiabatic electron affinity": 2.52}}, {"species": "H", "name": "hydrogen atom", "spins": {"H": "doublet", "H⁺": "singlet", "H⁻": "singlet"}, "in_ωB97M-V_eV": {"adiabatic ionisation energy": 13.45, "adiabatic electron affinity": 0.76}}], "thresholds": [{"bond dissociation energy at 0 K": "MoHCl3 → MoCl3 + H", "eV": {"ωB97M-V": 2.36, "PBE0-D3(BJ)": 2.31, "r²SCAN-D4": 2.5, "B2GP-PLYP-D3(BJ)": 2.38, "CCSD(T)": 2.4}, "agreement": "They agree on its sign, and span 0.19 eV (8% of ωB97M-V's).", "of_which_eV": {"zero-point": -0.19, "spin–orbit": 0.0}}, {"dissociative ionisation": "e⁻ + MoHCl3 → MoCl3⁺ + H + 2 e⁻", "eV": {"ωB97M-V": 11.46, "PBE0-D3(BJ)": 11.29, "r²SCAN-D4": 11.27, "B2GP-PLYP-D3(BJ)": 11.24, "CCSD(T)": 11.38}, "agreement": "They agree on its sign, and span 0.22 eV (2% of ωB97M-V's).", "of_which_eV": {"zero-point": -0.19, "spin–orbit": -0.01}, "dissociation_energy_of_MoHCl3⁺_into_these_in_ωB97M-V_eV": 2.44}, {"dissociative ionisation": "e⁻ + MoHCl3 → MoCl3 + H⁺ + 2 e⁻", "eV": {"ωB97M-V": 15.81, "PBE0-D3(BJ)": 15.95, "r²SCAN-D4": 16.11, "B2GP-PLYP-D3(BJ)": 15.95, "CCSD(T)": 16.0}, "agreement": "They agree on its sign, and span 0.30 eV (2% of ωB97M-V's).", "of_which_eV": {"zero-point": -0.19, "spin–orbit": 0.0}, "dissociation_energy_of_MoHCl3⁺_into_these_in_ωB97M-V_eV": 6.78}, {"dissociative attachment": "e⁻ + MoHCl3 → MoCl3⁻ + H", "eV": {"ωB97M-V": -0.16, "PBE0-D3(BJ)": -0.08, "r²SCAN-D4": 0.19, "B2GP-PLYP-D3(BJ)": -0.02, "CCSD(T)": -0.08}, "agreement": "They disagree on its sign, and span 0.35 eV (219% of ωB97M-V's).", "of_which_eV": {"zero-point": -0.22, "spin–orbit": 0.0}, "dissociation_energy_of_MoHCl3⁻_into_these_in_ωB97M-V_eV": 2.41}, {"dissociative attachment": "e⁻ + MoHCl3 → MoCl3 + H⁻", "eV": {"ωB97M-V": 1.59, "PBE0-D3(BJ)": 1.73, "r²SCAN-D4": 1.82, "B2GP-PLYP-D3(BJ)": 1.87, "CCSD(T)": 1.68}, "agreement": "They agree on its sign, and span 0.28 eV (18% of ωB97M-V's).", "of_which_eV": {"zero-point": -0.19, "spin–orbit": 0.0}, "dissociation_energy_of_MoHCl3⁻_into_these_in_ωB97M-V_eV": 4.16}, {"ion pair": "e⁻ + MoHCl3 → MoCl3⁺ + H⁻ + e⁻", "eV": {"ωB97M-V": 10.7, "PBE0-D3(BJ)": 10.7, "r²SCAN-D4": 10.6, "B2GP-PLYP-D3(BJ)": 10.73, "CCSD(T)": 10.66}, "agreement": "They agree on its sign, and span 0.13 eV (1% of ωB97M-V's).", "of_which_eV": {"zero-point": -0.19, "spin–orbit": -0.01}}]}, {"parts": [{"species": "MoHCl2", "name": "dichlorohydridomolybdenum", "spins": {"MoHCl2": "quartet", "MoHCl2⁺": "triplet", "MoHCl2⁻": "quintet"}, "in_ωB97M-V_eV": {"adiabatic ionisation energy": 8.84, "adiabatic electron affinity": 2.46}}, {"species": "Cl", "name": "chlorine atom", "spins": {"Cl": "doublet", "Cl⁺": "triplet", "Cl⁻": "singlet"}, "in_ωB97M-V_eV": {"adiabatic ionisation energy": 12.99, "adiabatic electron affinity": 3.59}}], "thresholds": [{"bond dissociation energy at 0 K": "MoHCl3 → MoHCl2 + Cl", "eV": {"ωB97M-V": 3.82, "PBE0-D3(BJ)": 3.88, "r²SCAN-D4": 4.06, "B2GP-PLYP-D3(BJ)": 3.96, "CCSD(T)": 3.87}, "agreement": "They agree on its sign, and span 0.24 eV (6% of ωB97M-V's).", "of_which_eV": {"zero-point": -0.07, "spin–orbit": -0.04}}, {"dissociative ionisation": "e⁻ + MoHCl3 → MoHCl2⁺ + Cl + 2 e⁻", "eV": {"ωB97M-V": 12.66, "PBE0-D3(BJ)": 12.66, "r²SCAN-D4": 12.71, "B2GP-PLYP-D3(BJ)": 12.63, "CCSD(T)": 12.6}, "agreement": "They agree on its sign, and span 0.11 eV (1% of ωB97M-V's).", "of_which_eV": {"zero-point": -0.05, "spin–orbit": -0.04}, "dissociation_energy_of_MoHCl3⁺_into_these_in_ωB97M-V_eV": 3.63}, {"dissociative ionisation": "e⁻ + MoHCl3 → MoHCl2 + Cl⁺ + 2 e⁻", "eV": {"ωB97M-V": 16.8, "PBE0-D3(BJ)": 16.85, "r²SCAN-D4": 17.09, "B2GP-PLYP-D3(BJ)": 16.84, "CCSD(T)": 16.77}, "agreement": "They agree on its sign, and span 0.32 eV (2% of ωB97M-V's).", "of_which_eV": {"zero-point": -0.07, "spin–orbit": -0.01}, "dissociation_energy_of_MoHCl3⁺_into_these_in_ωB97M-V_eV": 7.78}, {"dissociative attachment": "e⁻ + MoHCl3 → MoHCl2⁻ + Cl", "eV": {"ωB97M-V": 1.36, "PBE0-D3(BJ)": 1.48, "r²SCAN-D4": 1.73, "B2GP-PLYP-D3(BJ)": 1.57, "CCSD(T)": 1.39}, "agreement": "They agree on its sign, and span 0.37 eV (27% of ωB97M-V's).", "of_which_eV": {"zero-point": -0.11, "spin–orbit": -0.04}, "dissociation_energy_of_MoHCl3⁻_into_these_in_ωB97M-V_eV": 3.93}, {"dissociative attachment": "e⁻ + MoHCl3 → MoHCl2 + Cl⁻", "eV": {"ωB97M-V": 0.23, "PBE0-D3(BJ)": 0.36, "r²SCAN-D4": 0.49, "B2GP-PLYP-D3(BJ)": 0.45, "CCSD(T)": 0.35}, "agreement": "They agree on its sign, and span 0.26 eV (113% of ωB97M-V's).", "of_which_eV": {"zero-point": -0.07, "spin–orbit": 0.0}, "dissociation_energy_of_MoHCl3⁻_into_these_in_ωB97M-V_eV": 2.8}, {"ion pair": "e⁻ + MoHCl3 → MoHCl2⁺ + Cl⁻ + e⁻", "eV": {"ωB97M-V": 9.07, "PBE0-D3(BJ)": 9.14, "r²SCAN-D4": 9.13, "B2GP-PLYP-D3(BJ)": 9.12, "CCSD(T)": 9.08}, "agreement": "They agree on its sign, and span 0.07 eV (1% of ωB97M-V's).", "of_which_eV": {"zero-point": -0.05, "spin–orbit": 0.0}}]}], "notes": ["In ωB97M-V the lowest dissociative ionisation here is e⁻ + MoHCl3 → MoCl3⁺ + H + 2 e⁻, at 11.46 eV. It's the lowest in the other methods too.", "In ωB97M-V the lowest dissociative attachment here is e⁻ + MoHCl3 → MoCl3⁻ + H, at -0.16 eV. It's the lowest in the other methods too."]}, "structures": [{"species": "MoHCl3", "spin": "triplet", "⟨S²⟩_in_ωB97M-V": 2.01, "spins_relaxed": ["singlet", "triplet"], "electronic_energies_of_other_low_spins_over_this_one_eV": {"singlet": {"ωB97M-V": 0.37, "PBE0-D3(BJ)": 0.38, "r²SCAN-D4": 0.4, "B2GP-PLYP-D3(BJ)": 0.38, "note": "This is a mixture of spins (⟨S²⟩ is 1.00 in ωB97M-V), so the pure singlet's gap may differ much. It's probably about twice as large."}}, "in_ωB97X-D3(BJ)": {"parts": [{"part": "Mo", "count": 1, "Hirshfeld_charge_e": 0.56, "Hirshfeld_spin": 1.66}, {"part": "H", "count": 1, "distances_Å": {"Mo–H": 1.646}, "Hirshfeld_charge_e": -0.09, "Hirshfeld_spin": 0.02}, {"part": "Cl", "count": 3, "distances_Å": {"Mo–Cl": 2.222}, "Hirshfeld_charge_e": -0.16, "Hirshfeld_spin": 0.11}], "angles_degrees": {"Cl–Mo–Cl": [117, 118], "Cl–Mo–H": [99]}, "zero_point_energy_eV": 0.289, "harmonic_wavenumbers_cm⁻¹": "92 102 103 409 445 447 496 498 2069", "atoms_Å": "Mo 0.000 0.000 0.000; H -0.162 1.027 -1.276; Cl 1.374 1.213 1.255; Cl 0.856 -1.754 -1.061; Cl -2.127 -0.120 0.631"}}, {"species": "MoHCl3⁺", "spin": "doublet", "⟨S²⟩_in_ωB97M-V": 0.76, "spins_relaxed": ["doublet", "quartet"], "starts_relaxed": {"by the learned potential": 44, "by DFT": 11}, "in_ωB97X-D3(BJ)": {"parts": [{"part": "Mo", "count": 1, "Hirshfeld_charge_e": 0.79, "Hirshfeld_spin": 0.79}, {"part": "H", "count": 1, "distances_Å": {"Mo–H": 1.643}, "Hirshfeld_charge_e": 0.0, "Hirshfeld_spin": 0.01}, {"part": "Cl", "count": 1, "distances_Å": {"Mo–Cl": 2.156}, "Hirshfeld_charge_e": 0.04, "Hirshfeld_spin": 0.15}, {"part": "Cl", "count": 2, "distances_Å": {"Mo–Cl": 2.14}, "Hirshfeld_charge_e": 0.09, "Hirshfeld_spin": 0.02}], "angles_degrees": {"Cl–Mo–Cl": [113, 128], "Cl–Mo–H": [98, 99]}, "zero_point_energy_eV": 0.305, "harmonic_wavenumbers_cm⁻¹": "58 89 118 443 472 483 530 615 2119", "atoms_Å": "Mo 0.000 0.000 0.000; H -0.142 1.021 -1.280; Cl 1.336 1.183 1.211; Cl 0.977 -1.617 -1.004; Cl -2.027 0.077 0.682"}}, {"species": "MoHCl3⁻", "spin": "quartet", "⟨S²⟩_in_ωB97M-V": 3.77, "spins_relaxed": ["doublet", "quartet"], "electronic_energies_of_other_low_spins_over_this_one_eV": {"doublet": {"ωB97M-V": 0.49, "PBE0-D3(BJ)": 0.53, "r²SCAN-D4": 0.55, "B2GP-PLYP-D3(BJ)": 0.54, "note": "This is a mixture of spins (⟨S²⟩ is 1.32 in ωB97M-V), so the pure doublet's gap may differ much."}}, "starts_relaxed": {"by the learned potential": 44, "by DFT": 19}, "in_ωB97X-D3(BJ)": {"parts": [{"part": "Mo", "count": 1, "Hirshfeld_charge_e": 0.35, "Hirshfeld_spin": 2.57}, {"part": "H", "count": 1, "distances_Å": {"Mo–H": 1.682}, "Hirshfeld_charge_e": -0.16, "Hirshfeld_spin": 0.02}, {"part": "Cl", "count": 2, "distances_Å": {"Mo–Cl": 2.379}, "Hirshfeld_charge_e": -0.42, "Hirshfeld_spin": 0.14}, {"part": "Cl", "count": 1, "distances_Å": {"Mo–Cl": 2.322}, "Hirshfeld_charge_e": -0.36, "Hirshfeld_spin": 0.14}], "angles_degrees": {"Cl–Mo–Cl": [100, 108, 144], "Cl–Mo–H": [96, 99, 104]}, "zero_point_energy_eV": 0.247, "harmonic_wavenumbers_cm⁻¹": "26 86 105 307 328 362 403 431 1928", "atoms_Å": "Mo 0.000 0.000 0.000; H -0.193 1.060 -1.291; Cl 1.932 0.984 0.979; Cl 0.952 -1.884 -0.968; Cl -2.316 -0.434 0.335"}}], "run_times": ["ωB97X-D3(BJ) relaxations of a neutral species, with its vibrations, and its single points in four functionals and with spin–orbit coupling, and its ions at that structure, its Hartree–Fock orbitals and its dipole in small fields, in PySCF, 5 runs (1 to 5 atoms): 6 to 1,550 s each on 4 vCPUs (AMD EPYC, Intel Xeon).", "CCSD(T) in a quadruple-zeta basis, in PySCF, 12 runs (4 to 5 atoms): 510 to 1,424 s each on 16 vCPUs (AMD EPYC, Intel Xeon).", "search over the ions' shapes, conformers and spins, with the learned potential OrbMol-v2, 3 runs (4 to 5 atoms): 19 to 35 s each on 4 vCPUs (AMD EPYC, Intel Xeon).", "ωB97X-D3(BJ) relaxations of a cation, with its vibrations, and its single points in four functionals and with spin–orbit coupling, in PySCF, 5 runs (1 to 5 atoms): 4 to 843 s each on 4 vCPUs (AMD EPYC, Intel Xeon).", "ωB97X-D3(BJ) relaxations of an anion, with its vibrations, and its single points in four functionals and with spin–orbit coupling, in PySCF, 5 runs (1 to 5 atoms): 4 to 1,129 s each on 4 vCPUs (AMD EPYC, Intel Xeon).", "CCSD(T) in a quadruple-zeta basis, in PySCF, 6 runs (1 atoms): 4 to 10 s each on 4 vCPUs (AMD EPYC).", "search over shapes, conformers and spins, with the learned potential OrbMol-v2 (4 atoms): 12 s on 4 vCPUs (Intel Xeon).", "CCSD(T) in a quadruple-zeta basis, in PySCF, 6 runs (4 atoms): 273 to 688 s each on 8 vCPUs (AMD EPYC, Intel Xeon)."]}